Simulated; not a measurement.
{"formula": "EuFeO3", "space_group": "Pnma", "property": "electric field gradients and quadrupole couplings", "method": {"name": "r²SCAN+U (U = 2.5 eV on Fe)", "program": "dft", "known_error": "In our tests on 74 crystals, none a known magnet or with a U, 83 quadrupole couplings lay typically 10% from the measured ones, but small ones can be far off, and in four salts with nearly degenerate d orbitals Fe's Mössbauer splittings were mostly 1.6 to 3 times too large."}, "notes": ["The gradients are for atoms at rest. Vzz is the tensor's principal value of largest size. A coupling is the size of eQVzz/h, for the isotope's tabulated quadrupole moment Q (Stone, IAEA, INDC(NDS)-0833, 2021). A site's number counts its element's sites in the structure's order.", "Spin–orbit coupling is left out, which can move the gradients at and beside Eu. In our tests it moved some heavy elements' by next to nothing, and Bi's in Bi₂Se₃ by over half.", "The remaining notes are on the crystal's structure and ground state.", "r²SCAN puts Eu's filled 4f levels too high, which narrows the gap of a compound of divalent Eu or closes it, and its volume can be 5% too small. It also binds trivalent Eu too weakly, by about 0.6 eV for each Eu atom beyond its usual error, in our test against measurement.", "Beside the open 4f shell of trivalent Ce, Eu or Yb, the gap in r²SCAN+U usually opens at the 4f levels, and was 4 to 8 times too narrow in our tests on five oxides.", "r²SCAN+U can choose the wrong magnetic order, or give one to a crystal that really has none."], "caution": "The crystal's structure or ground state is in some doubt; see the notes after the results.", "structure": {"cell": {"a": 5.565, "b": 7.716, "c": 5.412}, "sites": [["Eu", "4c", 0.0502, 0.25, 0.493], ["Fe", "4a", 0, 0, 0], ["O", "4c", 0.472, 0.25, 0.5895], ["O", "8d", 0.1944, 0.5448, 0.6938]], "relaxed_in": "r²SCAN+U (U = 2.5 eV on Fe)", "starting_structure": "a measured one from the Crystallography Open Database"}, "values": {"sites": {"Eu": {"Vzz_1e21_V_per_m2": null}, "Fe": {"Vzz_1e21_V_per_m2": 1.42, "asymmetry": 0.37}, "O1": {"Vzz_1e21_V_per_m2": 3.62, "asymmetry": 0.34, "Vzz_axis": "along b", "isotope": "17O", "quadrupole_coupling_size_MHz": 2.24, "highest_NQR_line_MHz": 0.659}, "O2": {"Vzz_1e21_V_per_m2": 3.68, "asymmetry": 0.71, "isotope": "17O", "quadrupole_coupling_size_MHz": 2.28, "highest_NQR_line_MHz": 0.632}}}, "ground_state": {"method": "r²SCAN+U", "program": "dft", "energy_above_hull_meV_per_atom": 0, "magnetic_order": "ferrimagnetic"}, "notes_on_the_results": {"notes": ["In 10²¹ V/m², Vzz comes out as −14.6 (asymmetry 0.32) at Eu. That isn't given as a value, since the f shell isn't half full, and this calculation can't be relied on for which of its orbitals are filled.", "By Löwdin's projections, O1's p orbital along the axis of Vzz holds 1.66 electrons, and the two across it 1.70 each on average; O2's p orbital along the axis of Vzz holds 1.66 electrons, and the two across it 1.70 each on average. These counts move charge from anions to cations, so they compare only between sites with like neighbours, and to about 0.03 electron. In our tests an imbalance of under 0.2 electron followed the gradient poorly.", "The gradients are those of the magnetic state, whose order, uneven filling of the orbitals or slight distortion can give a site a gradient or an asymmetry that the structure's symmetry forbids. Where it makes a site's atoms differ, the largest is given. Vzz runs from +1.23 to +1.42 at Fe. An NQR line leaves out the hyperfine field of that order, which would split it.", "The remaining notes are on the crystal's structure and ground state.", "Its Eu has a moment of about 6 μB, which marks it as trivalent, or nearly so. The real trivalent ion has no moment in its ground state, since its orbital moment, which is left out here, cancels its spin. r²SCAN+U also puts its one empty majority-spin 4f level at or just above the Fermi level, which closes any real gap or makes it far too narrow.", "The electrons with a U may settle in several states, and this is the lowest that a search found in this cell."]}, "run_times": {"this_property": ["r²SCAN+U single point with electric field gradients (20 atoms, 180 k-points, spin-polarised): 68 s on 16 vCPUs (AMD EPYC).", "r²SCAN+U single point (20 atoms, 180 k-points, spin-polarised): 85 s on 16 vCPUs (AMD EPYC).", "Together these used 41 vCPU-minutes."]}}